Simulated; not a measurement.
{"formula": "C2H6N6O2", "space_group": "Cc", "property": "effective masses", "method": {"name": "r²SCAN+rVV10 without spin–orbit coupling or phonons, as the bare bands' conductivity masses, averaged over each edge's carriers at 300 K", "program": "The DFT code and BoltzTraP2 26.3.1"}, "notes": ["A carrier's mass is the harmonic mean over directions.", "The distance to the next band is the least at one k-point, among the states within 0.1 eV of the edge.", "A density-of-states mass gives the effective density of states at 300 K, and can lie under the conductivity mass where a band isn't parabolic.", "Values are capped at 50 mₑ. A heavier mass is only rough, and the interpolation's noise can make it far too light.", "Coordinates of k are in the reciprocal axes of the conventional cell.", "The remaining notes are on the crystal's structure and ground state.", "In a crystal of molecules, the gap in r²SCAN+rVV10 was typically 35 to 45% narrower than by G₀W₀ in our tests."], "structure": {"cell": {"a": 3.649, "b": 16.912, "c": 8.975, "beta": 93}, "sites": [["C", "4a", 0, 0.0262, 0], ["C", "4a", 0.2194, 0.4045, 0.3334], ["H", "4a", 0.121, 0.0235, 0.5605], ["H", "4a", 0.139, 0.4253, 0.819], ["H", "4a", 0.1892, 0.3267, 0.7813], ["H", "4a", 0.2875, 0.299, 0.4658], ["H", "4a", 0.3112, 0.125, 0.2186], ["H", "4a", 0.3875, 0.1454, 0.4036], ["O", "4a", 0.0032, 0.2595, 0.2709], ["O", "4a", 0.2279, 0.1996, 0.5629], ["N", "4a", 0.0157, 0.0986, 0.0549], ["N", "4a", 0.0074, 0.3706, 0.8065], ["N", "4a", 0.0218, 0.388, 0.2035], ["N", "4a", 0.3236, 0.4791, 0.3647], ["N", "4a", 0.3392, 0.3574, 0.4475], ["N", "4a", 0.4209, 0.1851, 0.6815]], "relaxed_in": "r²SCAN+rVV10", "starting_structure": "a measured one from the Crystallography Open Database"}, "values": {"electron_mass_mₑ": 22, "electron_masses_by_direction_mₑ": {"at 6° from the normal to the ab plane": 12, "along b": 36, "at 6° from a": 46}, "electron_density_of_states_mass_mₑ": 17, "effective_density_of_conduction_states_at_300_K_per_cm3": 1.8e+21, "conduction_bottom_at": "near k = (0.19, 0, −0.35)", "distance_to_the_next_conduction_band_eV": 0.0, "hole_mass_mₑ": 6.1, "hole_masses_by_direction_mₑ": {"at 2° from the normal to the bc plane": 2.8, "at 2° from c": 7.6, "along b": "over 50"}, "hole_density_of_states_mass_mₑ": 7.2, "effective_density_of_valence_states_at_300_K_per_cm3": 4.8e+20, "valence_top_at": "zone-boundary point k = (0.5, 0.5, −0.5)", "distance_to_the_next_valence_band_eV": 0.0}, "ground_state": {"method": "r²SCAN+rVV10", "program": "dft", "energy_above_hull_meV_per_atom": 320, "magnetic_order": "none"}, "notes_on_the_results": {"notes": ["Holes, whose edge lies at the zone-boundary point k = (0.5, 0.5, −0.5): 2.83 mₑ at 2° from the normal to the bc plane, 7.59 at 2° from c and 95 along b, with a harmonic mean of 6.05. Their density-of-states mass, with all bands and valleys, is 7.20 mₑ. At the edge's own wavevector, the next band lies 0.08 eV lower. Among the states within 0.1 eV of the edge, that vertical distance falls to zero.", "The remaining notes are on the crystal's structure and ground state.", "Its volume ends 6% smaller than in the measured structure from which it began. The calculation leaves out thermal and zero-point expansion."], "on_the_method": {"known_error": "We have no test on crystals of molecules or on bands as narrow as its electrons' and holes', whose masses depend strongly on the functional, and whose real carriers often hop as small polarons."}}, "run_times": {"this_property": ["r²SCAN+rVV10 single point with band energies, 5 runs (32 atoms, 40 k-points): from 7 s (bands at 2 k-points) to 25 s (bands at 320 k-points) on 16 vCPUs (AMD EPYC), summing to 88 s.", "BoltzTraP2, band interpolation and Boltzmann transport (32 atoms, 4 bands, 276 irreducible k-points): 2 s on 4 vCPUs (AMD EPYC).", "Together these used 24 vCPU-minutes."]}}